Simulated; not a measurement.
{"formula": "YCl3·6H2O", "space_group": "P2/c", "property": "refractive index and optical absorption", "method": {"name": "r²SCAN+rVV10 by independent particles, moved to HSE06's gap, without excitons, local fields, phonons or spin–orbit coupling", "program": "dft", "known_error": "In our tests on three crystals of molecules or rare-gas atoms the refractive index was 6 to 9% too high, partly because their relaxed cells are denser than the measured ones."}, "notes": ["The onsets rest on HSE06's gap, which is too narrow in such crystals, and leave out excitons, which lower a real edge and so take back much of that error, or reverse it. In our two tests, that gap lay 0.3 and 0.4 eV above the measured edge of absorption.", "The remaining notes are on the crystal's structure and ground state.", "In a crystal of molecules, the gap in r²SCAN+rVV10 was typically 35 to 45% narrower than by G₀W₀ in our tests."], "structure": {"cell": {"a": 7.776, "b": 6.395, "c": 11.876, "beta": 127.18}, "sites": [["Y", "2e", 0, 0.1573, 0.25], ["O", "4g", 0.0531, 0.4222, 0.1398], ["O", "4g", 0.2654, 0.0517, 0.2227], ["O", "4g", 0.3315, 0.308, 0.4359], ["H", "4g", 0.0329, 0.4492, 0.8903], ["H", "4g", 0.1992, 0.4683, 0.1786], ["H", "4g", 0.2474, 0.0911, 0.1363], ["H", "4g", 0.3267, 0.0885, 0.7449], ["H", "4g", 0.37, 0.3437, 0.5285], ["H", "4g", 0.4647, 0.2537, 0.4557], ["Cl", "2f", 0.5, 0.621, 0.25], ["Cl", "4g", 0.2029, 0.163, 0.9441]], "relaxed_in": "r²SCAN+rVV10", "starting_structure": "a calculated one from the Materials Project"}, "values": {"refractive_index_at_long_wavelengths": 1.6, "electronic_permittivity": 2.56, "refractive_index_at_589_nm": 1.61, "birefringence_at_long_wavelengths": 0.008, "birefringence_at_589_nm": 0.008, "abbe_number": 57, "onset_of_direct_absorption_at_1_per_μm_eV": 7.19, "onset_above_band_gap_eV": 0.14, "onset_of_direct_absorption_at_10_per_μm_eV": 7.61, "direct_absorption_at_589_nm_per_μm": 0, "efficiency_of_an_ideal_solar_cell_0.5_μm_thick_by_direct_absorption_percent": 0.0}, "ground_state": {"method": "r²SCAN+rVV10", "program": "dft", "energy_above_hull_meV_per_atom": 0, "magnetic_order": "none"}, "notes_on_the_results": {"notes": ["Every transition is moved up by 0.99 eV, which makes the least direct gap 7.05 eV, as in HSE06. That is also its band gap.", "The transition across r²SCAN+rVV10's least direct gap, at Γ, is weak: its Kane energy 2|p|²/m is 0.86 eV, as a mean over polarisations. The first transition at that point whose mean Kane energy is 1 eV or more lies 0.15 eV higher.", "Some polarisation reaches 1 per μm at 7.10 eV, and at 7.23 eV all of them do, a spread of 0.13 eV. The first polarisation lies at 58° from a and the last at 17° from c, 53° apart.", "Up to 14 eV, the mean ε₂, smoothed by 0.1 eV, has peaks of 1.2 at 7.8 eV, 3.7 at 9.5 eV and 3.3 at 12.9 eV."]}, "run_times": {"this_property": ["HSE06 single point with band energies (44 atoms, 18 k-points, bands at 7 k-points): 23 s on 16 vCPUs (AMD EPYC).", "r²SCAN+rVV10 single point with independent-particle optics (44 atoms, 48 k-points, 208 bands, k·p interpolation between the k-points): 38 s on 16 vCPUs (AMD EPYC).", "r²SCAN+rVV10 single point with independent-particle optics (44 atoms, 48 k-points, 1 k-point for the optics, 90 empty bands): 18 s on 16 vCPUs (AMD EPYC).", "Together these used 21 vCPU-minutes."]}}